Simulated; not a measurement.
{"formula": "CaSbO2Cl", "space_group": "Cmcm", "property": "spin–orbit splittings at the band edges", "method": {"name": "r²SCAN with spin–orbit coupling", "program": "dft", "known_error": "In our tests on 11 semiconductors with no atom heavier than tellurium, r²SCAN's split-off energies were typically 5% under the measured ones (in Carrier and Wei, arXiv:cond-mat/0403409), while its gaps are usually too narrow, and its spin splittings have had only one test against measurement (Sakano et al., arXiv:1205.3005)."}, "notes": ["The bands, and so the gap, were made self-consistent with spin–orbit coupling, with no atom moved.", "The crystal has an inversion, which with time reversal keeps every level twofold, so no band's spins are split.", "Coordinates of k are in the reciprocal axes of the conventional cell.", "The remaining notes are on the crystal's structure and ground state.", "The gap in r²SCAN is typically 20 to 30% too narrow, by our tests."], "caution": "The crystal's structure or ground state is in some doubt; see the notes after the results.", "structure": {"cell": {"a": 5.518, "b": 11.613, "c": 5.377}, "sites": [["Ca", "4c", 0, 0.1104, 0.25], ["Sb", "4c", 0, 0.4182, 0.25], ["O", "8e", 0.2683, 0, 0], ["Cl", "4c", 0, 0.758, 0.25]], "relaxed_in": "r²SCAN", "starting_structure": "a calculated one from the Open Quantum Materials Database"}, "values": {"r²SCAN_gap_without_the_coupling_eV": 3.8, "r²SCAN_gap_with_the_coupling_eV": 3.77, "valence_top_at": "near k = (0.51, 0.03, 0.1)", "conduction_bottom_at": "near k = (0.33, 0, 0)", "valence_spin_splitting_meV": 0, "valence_spin_splitting_coefficient_α_eV_Å": 0, "conduction_spin_splitting_meV": 0, "conduction_spin_splitting_coefficient_α_eV_Å": 0}, "ground_state": {"method": "r²SCAN", "program": "dft", "energy_above_hull_meV_per_atom": 11, "magnetic_order": "none"}, "notes_on_the_results": {"notes": ["Without the coupling, neither edge is a threefold level that lies clear of the other bands, so no split-off energy is given.", "The remaining notes are on the crystal's structure and ground state.", "The crystal lies 11 meV per atom above another structure of this formula, one from OQMD in space group P2_1/m."]}, "run_times": {"this_property": ["r²SCAN+SOC single point with band energies (10 atoms, 48 k-points, with a search for the band edges over many further k-points): 8 s on 16 vCPUs (AMD EPYC)."]}}